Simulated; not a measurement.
{"formula": "LaCu2Si", "space_group": "R-3m", "property": "Bader charges", "method": {"name": "r²SCAN, with Bader's analysis of the density", "program": "our DFT code", "known_error": "In our tests on over 100 crystals, our DFT code's and VASP's mean charges of an element differed by 0.01 e in the median, and by about 0.3 e at most, in perchlorates, where our DFT code's match a calculation with all the electrons."}, "notes": ["A Bader charge is not an oxidation state: in a salt it's usually smaller, and in an alloy it also counts how the atoms share the space.", "Our own script averages the atoms' charges, and gives any maximum of the density on a bond between two like atoms of a non-metal or metalloid to those atoms.", "Electrons between the atoms, as in an electride, count as an atom's unless the density has a maximum there."], "structure": {"cell": {"a": 4.09, "c": 15.349}, "sites": [["La", "3a", 0, 0, 0], ["Cu", "6c", 0, 0, 0.1985], ["Si", "3b", 0, 0, 0.5]], "relaxed_in": "r²SCAN", "starting_structure": "a calculated one from the Alexandria database"}, "values": {"mean_charges_e": {"La": 1.39, "Cu": -0.48, "Si": -0.44}, "mean_basin_volumes_Å3": {"La": 23.6, "Cu": 15.7, "Si": 19.2}}, "ground_state": {"method": "r²SCAN", "program": "our DFT code", "energy_above_hull_meV_per_atom": 82, "magnetic_order": "none"}, "run_times": {"this_property": ["Our DFT code, r²SCAN single point with Bader charges (4 atoms, 3,584 k-points): 43 s on 4 vCPUs (Intel Xeon)."]}}